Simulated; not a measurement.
{"formula": "C13H16AgClN2", "space_group": "P-1", "property": "spin–orbit splittings at the band edges", "method": {"name": "r²SCAN with spin–orbit coupling", "program": "dft", "known_error": "In our tests on 11 semiconductors with no atom heavier than tellurium, r²SCAN's split-off energies were typically 5% under the measured ones (in Carrier and Wei, arXiv:cond-mat/0403409), while its gaps are usually too narrow, and its spin splittings have had only one test against measurement (Sakano et al., arXiv:1205.3005)."}, "notes": ["The bands, and so the gap, were made self-consistent with spin–orbit coupling, with no atom moved.", "The crystal has an inversion, which with time reversal keeps every level twofold, so no band's spins are split.", "Coordinates of k are in the reciprocal axes of the conventional cell.", "The remaining notes are on the crystal's structure and ground state.", "r²SCAN+rVV10 puts Cu's and Ag's filled d levels too high, so such a compound's gap is typically 0.6 to 1.1 eV too narrow, and can close."], "values": {"r²SCAN_gap_without_the_coupling_eV": 3.65, "r²SCAN_gap_with_the_coupling_eV": 3.64, "valence_top_at": "zone-boundary point k = (0.5, 0, 0.5)", "conduction_bottom_at": "zone-boundary point k = (0, 0, 0.5)", "valence_spin_splitting_meV": 0, "valence_spin_splitting_coefficient_α_eV_Å": 0, "conduction_spin_splitting_meV": 0, "conduction_spin_splitting_coefficient_α_eV_Å": 0}, "structure": {"cell": {"a": 7.978, "b": 9.169, "c": 10.015, "alpha": 83.38, "beta": 72.51, "gamma": 67.33}, "sites": [["Ag", "2i", 0.2437, 0.0909, 0.1026], ["C", "2i", 0.0033, 0.2854, 0.1861], ["C", "2i", 0.0099, 0.1301, 0.6479], ["C", "2i", 0.0229, 0.2691, 0.4298], ["C", "2i", 0.0746, 0.8, 0.4585], ["C", "2i", 0.1188, 0.6296, 0.0226], ["C", "2i", 0.2302, 0.5298, 0.6618], ["C", "2i", 0.1885, 0.1236, 0.643], ["C", "2i", 0.1992, 0.2723, 0.4242], ["C", "2i", 0.2701, 0.5022, 0.7868], ["C", "2i", 0.2653, 0.8003, 0.45], ["C", "2i", 0.2808, 0.0408, 0.7549], ["C", "2i", 0.2806, 0.195, 0.5303], ["C", "2i", 0.2941, 0.362, 0.313], ["N", "2i", 0.0626, 0.6592, 0.6802], ["N", "2i", 0.1257, 0.616, 0.8775], ["H", "2i", -0.0283, 0.6846, 0.0831], ["H", "2i", 0.0653, 0.9237, 0.2649], ["H", "2i", 0.1804, 0.5114, 0.0629], ["H", "2i", 0.1828, 0.0069, 0.8428], ["H", "2i", 0.2884, 0.8997, 0.3868], ["H", "2i", 0.1972, 0.4841, 0.3068], ["H", "2i", 0.3022, 0.4693, 0.5631], ["H", "2i", 0.1987, 0.7004, 1.0301], ["H", "2i", 0.2795, 0.8085, 0.5536], ["H", "2i", 0.4024, 0.933, 0.715], ["H", "2i", 0.3778, 0.6921, 0.4], ["H", "2i", 0.3423, 0.3095, 0.209], ["H", "2i", 0.3833, 0.411, 0.8206], ["H", "2i", 0.3359, 0.1141, 0.7947], ["H", "2i", 0.4189, 0.1929, 0.5265], ["H", "2i", 0.4182, 0.3649, 0.336], ["Cl", "2i", 0.4489, 0.8195, 0.0475]], "relaxed_in": "r²SCAN+rVV10", "starting_structure": "a measured one from the Crystallography Open Database"}, "ground_state": {"method": "r²SCAN+rVV10", "program": "dft", "energy_above_hull_meV_per_atom": 175, "magnetic_order": "none"}, "notes_on_the_results": {"notes": ["Without the coupling, neither edge is a threefold level that lies clear of the other bands, so no split-off energy is given."]}, "run_times": {"this_property": ["r²SCAN single point, 2 runs (66 atoms): 11 s (18 k-points) and 25 s (75 k-points) on 16 vCPUs.", "r²SCAN single point with band energies, 2 runs (66 atoms, 18 k-points): 14 s (bands at 54 k-points) and 25 s (bands at 60 k-points) on 16 vCPUs (AMD EPYC).", "r²SCAN+SOC single point with band energies (66 atoms, 18 k-points, with a search for the band edges over many further k-points): 28 s on 16 vCPUs (AMD EPYC).", "Together these used 27 vCPU-minutes."]}}